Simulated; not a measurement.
{"formula": "Y2Pt3ZnGe4", "space_group": "P-4m2", "property": "optical response and colour of a metal", "method": {"name": "r²SCAN", "program": "dft", "known_error": "In our tests on 21 metals, its reflectance near 633 nm missed the measured one by 4 percentage points in the median, but by 19 to 28 in copper, TiN and AuAl₂, and in an earlier test by 38 in VN."}, "notes": ["The spectrum is that of independent particles, without local fields or spin–orbit coupling. The free electrons' damping isn't calculated, but taken as 0.1 eV. The transitions between bands are smeared by 0.1 eV, and their lifetimes, which would smooth peaks and dips, are left out.", "A reflectance is a flat surface's at normal incidence, and the colour is that of its mirror reflection in daylight. They and ε are means over polarisations. The film is free-standing and has that mean ε, and the sunlight is AM1.5G. The sphere is far smaller than the wavelength, and a value for a range is a mean over photon energy.", "The lowest plasmon is taken as the first energy at which ε₁ rises through zero with an ε₂ under 2, or under 5 if that zero is sharp. The strongest peak of energy loss can lie far higher. Over 8 eV ε₁ often grazes zero, so the plasmon can be many eV wide, and another zero could have counted. Its energy hasn't been tested against measurement."], "values": {"unscreened_plasma_energy_of_free_electrons_eV": 4.85, "least_unscreened_plasma_energy_over_polarisations_eV": 4.39, "polarisation_of_plasmon_and_onset": "across c", "lowest_plasmon_eV": 16.12, "interband_onset_eV": null, "reflectance_percent": {"450 nm": 46, "550 nm": 46, "633 nm": 45, "650 nm": 46}, "permittivity_at_633_nm": {"ε1": 1.6, "ε2": 13}, "interband_ε2": {"0.5 eV": 47, "0.75 eV": 42, "1 eV": 28, "1.25 eV": 17, "1.5 eV": 13, "2 eV": 13, "3 eV": 13, "5 eV": 8.4}, "colour_CIELAB": {"L*": 73, "a*": 0, "b*": 0, "C*": 1}, "sunlight_absorbed_by_an_opaque_piece_percent": 43, "daylight_through_a_10_nm_film_percent": 31, "width_of_hyperbolic_range_eV": 0.0, "absorption_of_a_small_sphere_in_water_um2_per_um3": {"400 to 700 nm": 17, "700 to 1350 nm": 7.8}, "mean_interband_ε2_from_800_to_2500_nm": 28}, "structure": {"cell": {"a": 4.136, "c": 10.714}, "sites": [["Y", "2g", 0, 0.5, 0.2412], ["Pt", "1a", 0, 0, 0], ["Pt", "2g", 0, 0.5, 0.6339], ["Zn", "1b", 0.5, 0.5, 0], ["Ge", "1c", 0.5, 0.5, 0.5], ["Ge", "1d", 0, 0, 0.5], ["Ge", "2g", 0, 0.5, 0.8608]], "relaxed_in": "r²SCAN", "starting_structure": "a calculated one from the Alexandria database"}, "ground_state": {"method": "r²SCAN", "program": "dft", "energy_above_hull_meV_per_atom": 18, "magnetic_order": "none"}, "notes_on_the_results": {"notes": ["The free electrons' plasma energy is 4.85 eV (5.1 across c and 4.4 along c). The plasmon is given for light polarised across c, where the crystal conducts best. That polarisation's ε₁ first rises through zero at 1.69 eV, but with an ε₂ of 14 that is too damped to count as a plasmon. The lowest zero that is sharp, or has little loss, is the plasmon at 16.12 eV.", "For light polarised across c, the ε₂ of the transitions between bands is already over 1 at 0.3 eV, the lowest energy that is looked at, so no onset is given. A clear window, in which it stays under 1 just above the plasmon, is looked for only where the plasmon lies under 5 eV.", "The absorption of a small sphere of it in water has no strong, clear peak between 0.5 and 5 eV, but rises to 52 μm² per μm³ by 5 eV. The sphere's plasmon needs ε₁ near −3.5 and a small ε₂.", "From 4.81 eV to 5.83 eV, ε₁ is negative for one polarisation and positive for another, and that is the widest of several such stretches. But to count as hyperbolic it has to be larger in size than ε₂ in both, and no such range is 0.05 eV wide. Within that stretch it comes nearest at 5.16 eV, where ε is 0.59 + 7.8i across c and −0.63 + 8.3i along c."]}, "run_times": {"this_property": ["r²SCAN single point with independent-particle optics (10 atoms, 324 k-points, 162-point k-mesh for the optics, 153 bands, k·p interpolation between the k-points): 2.3 min on 4 vCPUs (AMD EPYC)."]}}